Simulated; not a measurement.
{"formula": "SrAg2PuF8", "space_group": "Pmmm", "property": "band gap", "method": {"name": "HSE06, without phonons or spin–orbit coupling", "program": "dft", "known_error": "We have no test on such magnets, and in our tests on four magnetic dioxides of actinides HSE06 missed the measured gap by 0.3 eV on average."}, "notes": ["Whether the gap is direct is judged in the zone of the magnetic cell, which is twice as large as the crystal's primitive cell and folds its bands.", "Spin–orbit coupling, which is left out, splits a partly filled f shell, and may change this gap markedly.", "The remaining notes are on the crystal's structure and ground state.", "A partly filled 5f shell has several states in r²SCAN, and a calculation can end in one that is up to 0.1 eV per atom above the lowest, with another gap and another ranking of the magnetic orders.", "r²SCAN puts the filled 5f levels of plutonium too high and the empty ones too low, so the real gap may be much wider than r²SCAN's, as it was by 1.5 to 2 eV in our tests of three dioxides.", "r²SCAN can choose the wrong magnetic order, or give one to a crystal that really has none."], "caution": "The crystal's structure or ground state is in some doubt; see the notes after the results.", "values": {"band_gap_eV": 2.33, "gap_type": "direct", "least_direct_gap_eV": 2.33, "band_gap_with_spin_orbit_eV": null}, "structure": {"cell": {"a": 3.975, "b": 5.794, "c": 8.039}, "sites": [["Ag", "2q", 0, 0, 0.2331], ["Sr", "1f", 0.5, 0.5, 0], ["Pu", "1h", 0.5, 0.5, 0.5], ["F", "2m", 0, 0.2574, 0], ["F", "2n", 0, 0.2873, 0.5], ["F", "4v", 0.5, 0.2761, 0.2781]], "relaxed_in": "r²SCAN", "starting_structure": "a calculated one from the Alexandria database"}, "ground_state": {"method": "r²SCAN", "program": "dft", "energy_above_hull_meV_per_atom": 32, "band_gap_eV": 0.68, "band_gap_with_spin_orbit_eV": 0.76, "magnetic_order": "antiferromagnetic"}, "notes_on_the_results": {"notes": ["HSE06 with spin–orbit coupling isn't set up here for magnets. The change that the coupling makes in r²SCAN would leave a gap of 2.41 eV, but what it does to this partly filled shell there needn't hold in HSE06.", "The remaining notes are on the crystal's structure and ground state.", "The ground state's moments on plutonium are the spins alone, without the orbital moments that spin–orbit coupling brings. The real moments on plutonium, and their order, may be quite different, or they may vanish."]}, "run_times": {"this_property": ["HSE06 single point with band energies, 2 runs (24 atoms, 3×3×3 k-mesh, bands at 4 k-points, spin-polarised): 7.0 to 13 min each on 16 vCPUs (Intel Xeon).", "PBEsol+U single point, 2 runs (24 atoms, 9 k-points, spin-polarised): 16 s each on 4 vCPUs (Intel Xeon).", "PBEsol+U search for the lowest filling of the orbitals (24 atoms, 9 k-points, spin-polarised, light settings): 3.1 min on 4 vCPUs (Intel Xeon).", "Together these used 5.5 vCPU-hours."]}}